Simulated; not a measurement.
{"material": "amorphous SiO₂/largely crystalline HfO₂ with an oxide layer of 75% Y and 25% B", "family": "dipole layers between amorphous silica and largely crystalline hafnia", "design": {"dopant": "Y", "codopant": "B", "share": 25}, "added_cations_1e14_per_cm2": {"B": 1.81, "Y": 5.44}, "method": "Learned potentials made this structure. NEP89 quenched the two films, and PET-MAD relaxed them, and then, with every mass set to 25 u, melted the middle of the stack at 5000 K, held it at 3200 K for 4.5 ps, cooled it to 1400 K in 9 ps and then to 100 K, and relaxed it. r²SCAN at 500 eV (PAW, Γ point, dipole correction) then relaxed it for up to 12 steps, towards 0.12 eV/Å. Atoms tagged 0 stayed where the potentials put them, and those tagged 2 moved as one body. The undoped stacks' and crystalline oxides' values were calculated beforehand in the DFT code, with the same PAW files. A threshold shift is the vacuum step of a blank, which is the same stack with a layer of HfO₂, less this stack's.", "check_against_measurements": "This method missed its check: for six elements, differences between mean shifts were 0.32 V off, where 0.25 was allowed and predicting no change gives 0.44. That supports a large change's direction, and not its size. The other quantities are unchecked. No measured shift was compared for B. Measured with Y alone, in other stacks: −0.14 V for 0.1 nm of its oxide, and −0.22 V for 0.7 nm (Zheng et al., IEEE Transactions on Electron Devices, 2022).", "limits": "There is no silicon channel, gate metal or fixed charge, and the layer was put at the interface by hand. The potentials have no explicit long-range electrostatics. PET-MAD's energies favour large dipoles more than r²SCAN's do, so it probably exaggerates differences between layers. The slab's free faces can set its gap. The melt's height is fixed by an assumed volume for each oxide, which the added thickness mostly repeats.", "note": "This is one small glass. Its step scatters from glass to glass by 0.6 to 1.2 V, depending on the layer, so only the mean of many is a prediction. A state's shares are as the DFT code divides it among the atoms, and another division would give other shares.", "zero_of_the_shifts": "The blank only adds HfO₂ to HfO₂, which should shift nothing, yet its vacuum step lies 0.26 ± 0.05 V from that of the stack with no layer, for an unknown cause. So the zero of these shifts is unsure by about that much, and those from the blank were mostly more negative than the measured ones.", "threshold_shift_of_all_cells_V": {"mean": -0.289, "standard_error": 0.069, "cells": 127, "mean_from_the_stack_with_no_layer": -0.021}, "r2SCAN": {"vacuum_step_hafnia_less_silica_eV": 0.028, "slab_gap_eV": 3.456, "highest_filled_state_shares": {"O": 0.96, "Si": 0.0, "Hf": 0.04, "Y": 0.0, "B": 0.0}, "lowest_empty_state_shares": {"O": 0.51, "Si": 0.04, "Hf": 0.32, "Y": 0.13, "B": 0.0}, "threshold_shift_V": -1.199, "largest_force_left_eV_per_angstrom": 0.071, "dopants": {"B": {"effective_coordination_number": 2.94, "oxygen_bond_angstrom": 1.369, "share_of_its_oxygens_on_Si": 0.33, "share_of_its_oxygens_on_Hf": 0.83}, "Y": {"effective_coordination_number": 5.25, "oxygen_bond_angstrom": 2.262, "share_of_its_oxygens_on_Si": 0.26, "share_of_its_oxygens_on_Hf": 0.78}}, "Si_O_Si_bridges": 42, "oxygens_on_one_Si": 12, "O_O_bonds": 0}, "structure_from_the_learned_potentials": {"cell_angstrom": [10.5, 10.5, 29.0], "elements": "O O O O O Si Si O O O O O O O Si O O Si O O O Si Si Si Si O O Si O O O Si O Si O O O O O O O Si O O O Si O Si O O Si Si O O Si O Si O O Si Si O O O Si O Si O O Si O Si Hf Hf Hf Hf Hf O O O O Hf O O Hf O Hf Hf Hf O O O O Hf O Hf O O O O O O O O O O O O O O O Hf Hf O Hf O Hf O O O Hf O Hf O O O O Hf O Hf O Hf Hf Hf O O O O O O O O O Hf O Y O O O O O O B O O O O Y Y Y Y O B Y", "tags": "11101111001111100001111010001011000001101101100001000001001011000110000121212121212221212211122211122221221121121221221211112211111121221221221111111111111111111111", "positions_angstrom": [[2.679, 9.614, 10.571], [1.955, 7.487, 11.959], [2.472, 4.593, 9.892], [6.349, 4.383, 5.722], [6.94, 9.152, 9.01], [3.243, 8.485, 11.669], [3.781, 4.044, 10.697], [4.591, 7.603, 11.281], [3.03, 7.819, 6.074], [0.044, 4.913, 8.453], [0.167, 0.472, 9.579], [9.844, 6.87, 12.762], [0.09, 1.654, 11.834], [7.075, 6.417, 12.058], [3.134, 1.446, 19.396], [4.617, 9.996, 6.243], [5.6, 1.878, 5.728], [1.66, 4.864, 8.509], [2.139, 3.711, 7.477], [5.0, 5.074, 10.912], [8.285, 0.665, 10.483], [8.24, 6.858, 13.144], [2.589, 9.803, 8.951], [7.954, 4.515, 5.986], [5.784, 6.505, 10.978], [3.749, 8.804, 8.423], [10.024, 2.492, 7.408], [2.183, 3.877, 5.856], [8.059, 6.172, 14.609], [4.959, 3.397, 7.802], [7.723, 2.821, 14.489], [1.002, 6.808, 13.125], [3.728, 3.622, 5.426], [8.817, 10.15, 6.122], [9.662, 0.844, 5.391], [1.021, 2.878, 5.26], [1.15, 9.013, 8.421], [9.92, 5.348, 17.056], [6.422, 6.678, 9.489], [2.187, 6.271, 7.914], [3.429, 2.99, 20.014], [2.717, 4.323, 13.58], [5.723, 0.973, 8.201], [9.29, 8.759, 9.983], [3.125, 0.865, 8.567], [6.803, 7.678, 8.273], [1.872, 5.429, 5.447], [10.202, 9.527, 8.905], [5.679, 7.827, 7.104], [4.058, 1.721, 18.004], [5.149, 3.364, 6.174], [10.038, 2.383, 5.78], [9.385, 9.998, 7.624], [8.171, 4.303, 7.602], [5.798, 0.552, 6.619], [4.288, 2.598, 10.113], [9.48, 3.697, 8.35], [8.848, 3.365, 5.24], [2.417, 2.901, 14.331], [4.233, 8.568, 6.909], [7.884, 9.608, 10.239], [9.359, 2.946, 9.793], [7.244, 10.468, 6.239], [8.555, 5.945, 5.47], [9.135, 7.288, 6.189], [3.239, 3.624, 12.173], [4.459, 1.947, 8.633], [8.223, 7.359, 7.548], [0.26, 7.228, 6.367], [1.817, 6.752, 6.402], [8.934, 8.699, 5.388], [9.741, 1.486, 10.477], [0.845, 1.345, 23.324], [6.007, 2.916, 18.252], [3.439, 3.096, 22.239], [6.685, 1.085, 15.079], [8.688, 6.596, 22.215], [6.548, 1.286, 19.264], [2.323, 4.844, 21.943], [7.888, 8.339, 18.216], [7.568, 4.846, 21.931], [4.445, 5.798, 16.273], [4.81, 3.1, 23.712], [7.252, 10.09, 23.749], [6.104, 1.344, 23.335], [8.857, 10.184, 20.081], [3.44, 6.597, 22.236], [9.531, 4.621, 19.253], [8.686, 10.095, 22.214], [1.996, 3.093, 23.76], [7.182, 1.825, 16.956], [2.106, 9.119, 16.805], [3.132, 6.567, 20.124], [6.105, 4.845, 23.332], [10.054, 3.095, 23.69], [0.849, 4.843, 23.326], [9.498, 0.311, 17.872], [9.07, 0.971, 14.941], [2.951, 6.494, 17.472], [4.849, 1.352, 21.753], [4.85, 8.346, 21.752], [7.253, 6.596, 23.746], [1.995, 6.596, 23.752], [1.503, 1.41, 19.243], [7.569, 8.345, 21.928], [10.096, 1.349, 21.734], [4.795, 7.565, 15.515], [8.603, 6.462, 19.928], [10.097, 8.349, 21.736], [9.897, 3.264, 15.262], [6.94, 9.846, 16.225], [6.106, 8.343, 23.33], [9.475, 8.307, 19.593], [7.253, 3.097, 23.748], [0.848, 8.346, 23.323], [0.654, 7.979, 18.795], [3.438, 10.099, 22.235], [4.809, 10.099, 23.707], [6.757, 0.023, 13.411], [1.994, 10.096, 23.756], [3.519, 2.361, 16.095], [3.462, 10.43, 19.92], [7.693, 7.982, 15.955], [5.322, 3.572, 16.318], [10.055, 6.597, 23.69], [4.809, 6.597, 23.712], [1.026, 4.597, 18.935], [6.541, 6.465, 18.801], [7.558, 4.358, 18.372], [7.541, 0.048, 18.124], [8.964, 2.989, 20.197], [3.009, 4.923, 19.12], [8.686, 3.096, 22.216], [10.087, 1.409, 19.541], [2.321, 1.348, 21.94], [10.097, 4.844, 21.738], [9.874, 2.852, 18.045], [2.324, 8.349, 21.942], [4.847, 4.85, 21.753], [9.579, 8.395, 16.065], [10.053, 10.101, 23.689], [7.568, 1.345, 21.937], [2.748, 4.103, 16.977], [0.73, 3.561, 16.855], [7.76, 8.39, 13.728], [0.874, 7.189, 16.668], [4.652, 0.9, 15.206], [6.735, 6.306, 16.81], [7.188, 9.071, 11.582], [1.598, 1.775, 16.565], [3.574, 9.502, 12.857], [1.422, 7.475, 14.533], [7.221, 9.402, 12.901], [1.395, 5.208, 13.217], [5.251, 7.827, 18.713], [1.635, 0.059, 14.336], [3.758, 5.154, 14.475], [3.415, 9.208, 15.009], [0.331, 10.463, 16.029], [2.018, 1.158, 12.685], [8.036, 4.483, 16.067], [5.051, 4.973, 18.541], [8.998, 2.308, 14.813], [3.153, 8.403, 18.911]]}, "structure_after_r2SCAN": {"cell_angstrom": [10.5, 10.5, 29.0], "elements": "O O O O O Si Si O O O O O O O Si O O Si O O O Si Si Si Si O O Si O O O Si O Si O O O O O O O Si O O O Si O Si O O Si Si O O Si O Si O O Si Si O O O Si O Si O O Si O Si Hf Hf Hf Hf Hf O O O O Hf O O Hf O Hf Hf Hf O O O O Hf O Hf O O O O O O O O O O O O O O O Hf Hf O Hf O Hf O O O Hf O Hf O O O O Hf O Hf O Hf Hf Hf O O O O O O O O O Hf O Y O O O O O O B O O O O Y Y Y Y O B Y", "tags": "11101111001111100001111010001011000001101101100001000001001011000110000121212121212221212211122211122221221121121221221211112211111121221221221111111111111111111111", "positions_angstrom": [[2.548, 9.529, 10.574], [1.62, 7.394, 11.968], [2.381, 4.553, 9.905], [6.349, 4.383, 5.722], [6.938, 9.149, 8.98], [2.943, 8.372, 11.711], [3.661, 3.978, 10.727], [4.329, 7.551, 11.306], [3.03, 7.819, 6.074], [0.044, 4.913, 8.453], [0.123, 0.483, 9.584], [9.453, 6.806, 12.774], [-0.132, 1.608, 11.86], [6.783, 6.394, 12.017], [2.179, 1.246, 19.318], [4.617, 9.996, 6.243], [5.6, 1.878, 5.728], [1.66, 4.864, 8.509], [2.139, 3.711, 7.477], [4.847, 5.043, 10.863], [8.194, 0.663, 10.406], [7.861, 6.808, 13.17], [2.582, 9.783, 8.966], [7.954, 4.515, 5.986], [5.551, 6.498, 10.928], [3.749, 8.804, 8.423], [10.024, 2.492, 7.408], [2.183, 3.877, 5.856], [7.543, 6.076, 14.586], [4.959, 3.397, 7.802], [6.923, 2.639, 14.461], [0.612, 6.663, 13.083], [3.728, 3.622, 5.426], [8.817, 10.15, 6.122], [9.662, 0.844, 5.391], [1.021, 2.878, 5.26], [1.15, 9.013, 8.421], [9.071, 5.195, 17.049], [6.263, 6.719, 9.471], [2.187, 6.271, 7.914], [2.43, 2.775, 19.96], [2.236, 4.144, 13.466], [5.723, 0.973, 8.201], [9.274, 8.768, 9.983], [3.122, 0.842, 8.587], [6.803, 7.678, 8.273], [1.872, 5.429, 5.447], [10.202, 9.527, 8.905], [5.679, 7.827, 7.104], [3.144, 1.519, 17.956], [5.149, 3.364, 6.174], [10.038, 2.383, 5.78], [9.385, 9.998, 7.624], [8.171, 4.303, 7.602], [5.798, 0.552, 6.619], [4.248, 2.584, 10.112], [9.48, 3.697, 8.35], [8.848, 3.365, 5.24], [1.858, 2.704, 14.145], [4.233, 8.568, 6.909], [7.852, 9.595, 10.231], [9.309, 2.948, 9.775], [7.244, 10.468, 6.239], [8.555, 5.945, 5.47], [9.135, 7.288, 6.189], [3.06, 3.575, 12.166], [4.453, 1.941, 8.644], [8.223, 7.359, 7.548], [0.26, 7.228, 6.367], [1.817, 6.752, 6.402], [8.934, 8.699, 5.388], [9.637, 1.478, 10.454], [-0.22, 1.137, 23.264], [5.184, 2.718, 18.185], [2.374, 2.887, 22.179], [5.89, 0.879, 14.994], [7.622, 6.387, 22.156], [5.64, 1.062, 19.181], [1.258, 4.636, 21.883], [7.063, 8.098, 18.088], [6.503, 4.638, 21.871], [3.645, 5.607, 16.312], [3.745, 2.891, 23.652], [6.187, 9.881, 23.689], [5.039, 1.135, 23.275], [7.878, 9.962, 19.999], [2.375, 6.389, 22.176], [8.65, 4.419, 19.25], [7.62, 9.887, 22.155], [0.931, 2.884, 23.7], [6.324, 1.593, 16.894], [1.292, 8.947, 16.86], [2.169, 6.364, 20.087], [5.04, 4.637, 23.272], [8.989, 2.886, 23.631], [-0.216, 4.634, 23.266], [8.602, 0.123, 17.811], [8.327, 0.819, 14.901], [2.113, 6.307, 17.491], [3.784, 1.143, 21.693], [3.785, 8.137, 21.692], [6.188, 6.387, 23.686], [0.93, 6.387, 23.692], [0.547, 1.196, 19.126], [6.504, 8.136, 21.868], [9.032, 1.14, 21.674], [3.972, 7.363, 15.562], [7.657, 6.267, 19.87], [9.032, 8.141, 21.676], [9.084, 3.135, 15.236], [6.155, 9.631, 16.106], [5.041, 8.134, 23.27], [8.586, 8.098, 19.557], [6.188, 2.888, 23.688], [-0.217, 8.138, 23.263], [-0.23, 7.759, 18.798], [2.373, 9.89, 22.175], [3.744, 9.89, 23.647], [6.125, -0.147, 13.3], [0.929, 9.887, 23.696], [2.713, 2.205, 16.047], [2.476, 10.238, 19.874], [6.997, 7.8, 15.926], [4.491, 3.37, 16.308], [8.99, 6.388, 23.63], [3.744, 6.388, 23.652], [0.156, 4.382, 18.903], [5.736, 6.259, 18.696], [6.711, 4.174, 18.288], [6.653, -0.172, 18.05], [7.987, 2.788, 20.133], [2.145, 4.728, 19.084], [7.621, 2.888, 22.156], [9.133, 1.21, 19.496], [1.256, 1.139, 21.881], [9.032, 4.635, 21.678], [8.996, 2.671, 18.017], [1.259, 8.14, 21.882], [3.782, 4.642, 21.693], [8.877, 8.256, 16.039], [8.988, 9.893, 23.629], [6.503, 1.136, 21.877], [1.904, 3.946, 16.908], [-0.123, 3.408, 16.869], [7.29, 8.315, 13.725], [0.092, 7.006, 16.676], [3.862, 0.744, 15.131], [5.922, 6.102, 16.689], [7.134, 9.068, 11.556], [0.763, 1.662, 16.423], [3.111, 9.355, 12.957], [0.941, 7.231, 14.555], [6.831, 9.33, 12.86], [0.96, 5.056, 13.007], [4.424, 7.606, 18.671], [0.914, -0.219, 14.324], [3.149, 4.962, 14.482], [2.627, 8.955, 15.083], [-0.441, 10.31, 16.019], [1.648, 0.845, 12.773], [7.234, 4.326, 15.999], [4.202, 4.781, 18.496], [8.212, 2.152, 14.783], [2.319, 8.199, 18.927]]}, "run_times": ["melt and quench of 2 cells with the learned potential PET-MAD, 64 runs (164 atoms): 1,966 to 5,581 s each on 4 vCPUs (AMD EPYC, Intel Xeon).", "r²SCAN relaxation, 127 runs (164 atoms): 121 to 955 s each on 16 vCPUs (AMD EPYC, Intel Xeon).", "HSE06 single point, 4 runs (164 atoms): 541 to 671 s each on 16 vCPUs (AMD EPYC)."]}